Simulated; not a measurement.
{"formula": "Y2RhIrGa", "space_group": "Imm2", "property": "plasma frequency and Fermi velocity", "method": {"name": "r²SCAN", "program": "The DFT code and BoltzTraP2 26.3.1", "known_error": "In our tests on 28 metals, its plasma frequencies missed the measured ones by 13% in the median and were mostly too high, most of all in the magnets Fe and FeSn, at 1.7 and 2.6 times the measured."}, "notes": ["BoltzTraP2 interpolated the bands from 2325 irreducible k-points. The sums over the Fermi surface are at 300 K, without spin–orbit coupling. The plasma frequency is Drude's, unscreened. All electrons are taken to have one mean free path λ, which isn't calculated. Correlations that make electrons heavier are left out."], "structure": {"cell": {"a": 4.121, "b": 8.359, "c": 5.814}, "sites": [["Y", "4d", 0, 0.3006, 0], ["Rh", "2a", 0, 0, 0.2542], ["Ir", "2a", 0, 0, 0.7362], ["Ga", "2b", 0, 0.5, 0.496]], "relaxed_in": "r²SCAN", "starting_structure": "a calculated one from the Open Quantum Materials Database"}, "values": {"plasma_frequency_eV": 3.52, "rms_fermi_velocity_1e5_m_per_s": 4.35, "resistivity_times_mean_free_path_1e-16_ohm_m2": 19.3, "lowest_plasma_frequency_eV": 2.37, "highest_plasma_frequency_eV": 4.88, "resistivity_times_mean_free_path_along_best_axis_1e-16_ohm_m2": 11.5, "resistivity_times_mean_free_path_along_worst_axis_1e-16_ohm_m2": 34.1}, "ground_state": {"method": "r²SCAN", "program": "dft", "energy_above_hull_meV_per_atom": 0, "magnetic_order": "none"}, "notes_on_the_results": {"notes": ["The plasma frequency is 4.88 eV along a, 2.78 along b and 2.37 along c, with a root mean square of 3.52. On their own k-mesh, these sums have 0.50 states per eV and atom at the Fermi level.", "The resistivity times λ is 11.5 × 10⁻¹⁶ Ω m² along a, 25.6 along b and 34.1 along c, with a harmonic mean of 19.3."]}, "run_times": {"this_property": ["r²SCAN single point with band energies, 5 runs (5 atoms, 576 k-points): from 21 s (bands at 136 k-points) to 36 s (bands at 320 k-points) on 4 vCPUs (AMD EPYC), summing to 2.5 min.", "r²SCAN single point with band energies, 2 runs (5 atoms, 576 k-points): 17 s (bands at 911 k-points) and 32 s (bands at 2,325 k-points) on 16 vCPUs (AMD EPYC).", "BoltzTraP2, band interpolation and Boltzmann transport, 4 runs (5 atoms, 4 bands): from 4 s (136 irreducible k-points) to 42 s (2,325 irreducible k-points) on 4 vCPUs (AMD EPYC), summing to 57 s.", "Together these used 27 vCPU-minutes."]}}